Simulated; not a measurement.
{"material": "Si₀.₂₅Ge₀.₇₅/Si₀.₇₈₁₂₅Ge₀.₁₂₅Sn₀.₀₉₃₇₅ on Ge(001)", "family": "junctions of silicon, germanium and tin", "design": {"substrate": "Ge", "face": "001", "first": "Si0.25Ge0.75", "second": "Si0.78125Ge0.125Sn0.09375"}, "junction": "Si₀.₂₅Ge₀.₇₅/Si₀.₇₈₁₂₅Ge₀.₁₂₅Sn₀.₀₉₃₇₅ on Ge(001)", "substrate": "Ge", "face": "001", "method": "VASP. Each layer is strained to the substrate's lattice and relaxed in r²SCAN+rVV10. Its band edges are HSE06's, plus the shift that spin–orbit coupling gives the valence edge in r²SCAN. A superlattice of the two, relaxed in r²SCAN, lines them up. An alloy's conduction edge is the centre of its lowest unfolded valley. Its valence edge comes from the centre of its cell's three top levels, split again by the standard three-band formula, with its parents' calculated splitting under this strain and the cell's own strength of spin–orbit coupling.", "check_against_measurements": {"summary": "Against 19 measured junctions on (001), the barrier for holes missed by 0.10 eV on average, which passed narrowly. Most were measured by only one laboratory each, 17 have pure silicon as one side, and only three differ in tin, by up to 10%. The four barriers for electrons all join silicon to alloys with at most 35% germanium, so those in germanium-rich or tin alloys are unchecked, as are junctions of germanium with its tin alloys, the (110) face and the gaps.", "properties": {"barrier for holes": {"bar": "met", "least_change_taken_as_resolved": "0.2 eV"}, "barrier for electrons": {"bar": "missed, with only four measured junctions against the six needed, though those were 0.05 eV off on average", "least_change_taken_as_resolved": "0.2 eV"}}}, "limits": "The atoms are at rest and the interfaces abrupt. Each layer is taken as coherent and uniform, whether or not it could be grown so. This method's gaps are mostly too small, by up to about 0.3 eV in cubic III–V compounds, 0.5 in cubic II–VI ones and 0.9 in ZnO, so it can close a narrow gap that is really open. Against the centre of the top levels in cells of 256 atoms, in r²SCAN without spin–orbit coupling, an alloy's valence edge was mostly within 0.04 eV, but up to 0.12 too low in alloys of very unlike anions, whose highest, partly localised level lay up to 0.18 above it. The small cell also mixes the valleys, so the conduction edge can lie 0.3 eV above the cell's lowest level, and is then uncertain by about 0.1.", "definition": "A barrier is the step in energy that a carrier meets in passing from the first layer into the second, as the mean of the superlattice's two interfaces. For electrons it is the second layer's conduction edge less the first's, and for holes the first layer's valence edge less the second's.", "barriers_eV": {"HSE06": {"electrons": -0.378, "holes": 0.192}, "HSE06 with spin–orbit coupling": {"electrons": -0.378, "holes": 0.213}}, "alignment_as_calculated": "of type II, with electrons in the second layer and holes in the first, whose edges lie 0.41 eV apart", "first_layer": {"material": "Si0.25Ge0.75", "cell": "one special quasirandom structure of 32 atoms", "unstrained_a_by_Vegards_law_A": 5.596, "mean_strain_in_plane_percent": 0.96, "strain_along_growth_axis_percent": -0.87, "mean_tensile_stress_in_plane_GPa": 1.6, "mean_bond_lengths_A": {"Ge–Ge": 2.451, "Si–Ge": 2.413, "Si–Si": 2.377}, "band_gap_eV": {"HSE06": 0.835, "HSE06 with spin–orbit coupling": 0.788}, "HSE06_valleys_above_conduction_edge_eV": {"Δ": [0.2, 0.19, 0.0], "X": [0.34, 0.3, 0.12], "L": [0.14, 0.15, 0.13, 0.16], "Γ": [0.64]}, "splitting_of_top_two_valence_bands_from_its_parents_under_this_strain_eV": 0.097, "small_cells_own_highest_level_above_the_valence_edge_eV": 0.003, "structure_before_relaxing": {"cell_A": [[7.99, 0.0, 0.0], [0.0, 7.99, 0.0], [0.0, 0.0, 11.091]], "symbols": ["Ge", "Ge", "Ge", "Ge", "Si", "Ge", "Ge", "Ge", "Ge", "Ge", "Ge", "Ge", "Si", "Si", "Ge", "Ge", "Ge", "Ge", "Ge", "Si", "Ge", "Ge", "Ge", "Ge", "Ge", "Ge", "Si", "Ge", "Si", "Ge", "Si", "Si"], "positions_A": [[0.0, 0.0, 0.693], [1.998, 0.0, 2.08], [1.998, 1.998, 3.466], [0.0, 1.998, 4.852], [0.0, 0.0, 6.239], [1.998, 0.0, 7.625], [1.998, 1.998, 9.012], [0.0, 1.998, 10.398], [0.0, 3.995, 0.693], [1.998, 3.995, 2.08], [1.998, 5.993, 3.466], [0.0, 5.993, 4.852], [0.0, 3.995, 6.239], [1.998, 3.995, 7.625], [1.998, 5.993, 9.012], [0.0, 5.993, 10.398], [3.995, 0.0, 0.693], [5.993, 0.0, 2.08], [5.993, 1.998, 3.466], [3.995, 1.998, 4.852], [3.995, 0.0, 6.239], [5.993, 0.0, 7.625], [5.993, 1.998, 9.012], [3.995, 1.998, 10.398], [3.995, 3.995, 0.693], [5.993, 3.995, 2.08], [5.993, 5.993, 3.466], [3.995, 5.993, 4.852], [3.995, 3.995, 6.239], [5.993, 3.995, 7.625], [5.993, 5.993, 9.012], [3.995, 5.993, 10.398]]}, "structure_after_relaxing": {"cell_A": [[7.99, 0.0, 0.0], [0.0, 7.99, 0.0], [0.0, 0.0, 11.094]], "symbols": ["Ge", "Ge", "Ge", "Ge", "Si", "Ge", "Ge", "Ge", "Ge", "Ge", "Ge", "Ge", "Si", "Si", "Ge", "Ge", "Ge", "Ge", "Ge", "Si", "Ge", "Ge", "Ge", "Ge", "Ge", "Ge", "Si", "Ge", "Si", "Ge", "Si", "Si"], "positions_A": [[-0.004, -0.005, 0.695], [2.007, -0.004, 2.086], [2.025, 2.002, 3.501], [-0.0, 2.002, 4.911], [-0.008, -0.012, 6.247], [1.978, -0.006, 7.598], [1.993, 2.027, 8.973], [-0.001, 2.006, 10.397], [-0.008, 4.001, 0.701], [2.003, 4.001, 2.079], [1.994, 5.99, 3.486], [-0.024, 5.988, 4.883], [0.017, 4.006, 6.267], [2.003, 4.0, 7.579], [2.024, 5.962, 8.988], [-0.023, 5.984, 10.367], [4.001, -0.035, 0.664], [5.984, -0.027, 2.116], [5.966, 2.007, 3.509], [3.996, 2.028, 4.887], [4.003, 0.02, 6.219], [6.013, -0.028, 7.628], [5.997, 2.002, 8.996], [3.996, 2.001, 10.387], [4.006, 4.03, 0.669], [5.988, 4.023, 2.111], [5.995, 5.985, 3.493], [4.017, 5.962, 4.861], [3.976, 3.977, 6.241], [5.985, 4.021, 7.605], [5.967, 5.987, 9.01], [4.018, 5.989, 10.359]]}}, "second_layer": {"material": "Si0.78125Ge0.125Sn0.09375", "cell": "one special quasirandom structure of 32 atoms", "unstrained_a_by_Vegards_law_A": 5.562, "mean_strain_in_plane_percent": 1.58, "strain_along_growth_axis_percent": -1.42, "mean_tensile_stress_in_plane_GPa": 2.6, "mean_bond_lengths_A": {"Ge–Ge": 2.469, "Ge–Sn": 2.563, "Si–Ge": 2.428, "Si–Si": 2.383, "Si–Sn": 2.553, "Sn–Sn": 2.705}, "band_gap_eV": {"HSE06": 0.65, "HSE06 with spin–orbit coupling": 0.623}, "HSE06_valleys_above_conduction_edge_eV": {"Δ": [0.32, 0.32, 0.0], "X": [0.39, 0.39, 0.12], "L": [0.79, 0.79, 0.74, 0.79], "Γ": [1.83]}, "splitting_of_top_two_valence_bands_from_its_parents_under_this_strain_eV": 0.165, "small_cells_own_highest_level_above_the_valence_edge_eV": -0.056, "structure_before_relaxing": {"cell_A": [[7.99, 0.0, 0.0], [0.0, 7.99, 0.0], [0.0, 0.0, 10.961]], "symbols": ["Si", "Sn", "Sn", "Si", "Si", "Si", "Si", "Si", "Si", "Si", "Ge", "Ge", "Si", "Si", "Sn", "Si", "Si", "Si", "Si", "Si", "Si", "Si", "Si", "Si", "Ge", "Si", "Si", "Si", "Ge", "Si", "Si", "Si"], "positions_A": [[0.0, 0.0, 0.685], [1.998, 0.0, 2.055], [1.998, 1.998, 3.425], [0.0, 1.998, 4.795], [0.0, 0.0, 6.166], [1.998, 0.0, 7.536], [1.998, 1.998, 8.906], [0.0, 1.998, 10.276], [0.0, 3.995, 0.685], [1.998, 3.995, 2.055], [1.998, 5.993, 3.425], [0.0, 5.993, 4.795], [0.0, 3.995, 6.166], [1.998, 3.995, 7.536], [1.998, 5.993, 8.906], [0.0, 5.993, 10.276], [3.995, 0.0, 0.685], [5.993, 0.0, 2.055], [5.993, 1.998, 3.425], [3.995, 1.998, 4.795], [3.995, 0.0, 6.166], [5.993, 0.0, 7.536], [5.993, 1.998, 8.906], [3.995, 1.998, 10.276], [3.995, 3.995, 0.685], [5.993, 3.995, 2.055], [5.993, 5.993, 3.425], [3.995, 5.993, 4.795], [3.995, 3.995, 6.166], [5.993, 3.995, 7.536], [5.993, 5.993, 8.906], [3.995, 5.993, 10.276]]}, "structure_after_relaxing": {"cell_A": [[7.99, 0.0, 0.0], [0.0, 7.99, 0.0], [0.0, 0.0, 10.966]], "symbols": ["Si", "Sn", "Sn", "Si", "Si", "Si", "Si", "Si", "Si", "Si", "Ge", "Ge", "Si", "Si", "Sn", "Si", "Si", "Si", "Si", "Si", "Si", "Si", "Si", "Si", "Ge", "Si", "Si", "Si", "Ge", "Si", "Si", "Si"], "positions_A": [[-0.162, 0.01, 0.589], [2.001, -0.082, 1.916], [1.985, 2.091, 3.526], [-0.161, 2.003, 4.898], [-0.04, 0.029, 6.198], [1.999, 0.119, 7.442], [1.994, 1.988, 8.905], [-0.029, 2.013, 10.252], [-0.046, 4.0, 0.685], [1.974, 4.077, 1.961], [2.019, 5.892, 3.498], [-0.043, 5.975, 4.852], [-0.055, 3.957, 6.222], [1.978, 3.876, 7.476], [1.987, 6.004, 8.913], [-0.16, 5.984, 10.329], [4.161, 0.015, 0.579], [5.994, 0.023, 2.072], [5.997, 1.995, 3.429], [4.146, 1.982, 4.868], [4.038, 0.004, 6.173], [5.995, -0.01, 7.571], [5.997, 2.011, 8.888], [4.024, 1.994, 10.222], [4.037, 3.994, 0.676], [6.012, 3.978, 2.101], [5.976, 5.997, 3.411], [4.04, 5.995, 4.822], [4.057, 3.984, 6.2], [6.018, 4.001, 7.596], [6.001, 5.978, 8.883], [4.15, 6.006, 10.298]]}}, "superlattice_before_relaxing": {"cell_A": [[7.99, 0.0, 0.0], [0.0, 7.99, 0.0], [0.0, 0.0, 33.09]], "symbols": ["Ge", "Ge", "Ge", "Ge", "Si", "Ge", "Ge", "Ge", "Ge", "Ge", "Ge", "Ge", "Si", "Si", "Ge", "Ge", "Ge", "Ge", "Ge", "Si", "Ge", "Ge", "Ge", "Ge", "Ge", "Ge", "Si", "Ge", "Si", "Ge", "Si", "Si", "Ge", "Ge", "Ge", "Ge", "Ge", "Ge", "Ge", "Ge", "Ge", "Ge", "Ge", "Si", "Ge", "Ge", "Si", "Ge", "Si", "Sn", "Sn", "Si", "Si", "Si", "Si", "Si", "Si", "Si", "Ge", "Ge", "Si", "Si", "Sn", "Si", "Si", "Si", "Si", "Si", "Si", "Si", "Si", "Si", "Ge", "Si", "Si", "Si", "Ge", "Si", "Si", "Si", "Si", "Sn", "Sn", "Si", "Si", "Si", "Ge", "Ge", "Si", "Si", "Si", "Si", "Ge", "Si", "Si", "Si"], "positions_A": [[7.986, 7.985, 0.695], [2.007, 7.986, 2.086], [2.025, 2.002, 3.501], [7.99, 2.002, 4.911], [7.983, 7.978, 6.247], [1.978, 7.985, 7.598], [1.993, 2.027, 8.973], [7.99, 2.006, 10.397], [7.982, 4.001, 0.701], [2.003, 4.001, 2.079], [1.994, 5.99, 3.486], [7.967, 5.988, 4.883], [0.017, 4.006, 6.267], [2.003, 4.0, 7.579], [2.024, 5.962, 8.988], [7.967, 5.984, 10.367], [4.001, 7.955, 0.664], [5.984, 7.964, 2.116], [5.966, 2.007, 3.509], [3.996, 2.028, 4.887], [4.003, 0.02, 6.219], [6.013, 7.963, 7.628], [5.997, 2.002, 8.996], [3.996, 2.001, 10.387], [4.006, 4.03, 0.669], [5.988, 4.023, 2.111], [5.995, 5.985, 3.493], [4.017, 5.962, 4.861], [3.976, 3.977, 6.241], [5.985, 4.021, 7.605], [5.967, 5.987, 9.01], [4.018, 5.989, 10.359], [7.986, 7.985, 11.79], [2.007, 7.986, 13.18], [2.025, 2.002, 14.595], [7.99, 2.002, 16.006], [7.982, 4.001, 11.796], [2.003, 4.001, 13.174], [1.994, 5.99, 14.58], [7.967, 5.988, 15.977], [4.001, 7.955, 11.758], [5.984, 7.964, 13.21], [5.966, 2.007, 14.603], [3.996, 2.028, 15.982], [4.006, 4.03, 11.764], [5.988, 4.023, 13.205], [5.995, 5.985, 14.587], [4.017, 5.962, 15.955], [7.828, 0.01, 17.231], [2.001, 7.909, 18.558], [1.985, 2.091, 20.168], [7.83, 2.003, 21.54], [7.951, 0.029, 22.84], [1.999, 0.119, 24.084], [1.994, 1.988, 25.547], [7.961, 2.013, 26.893], [7.945, 4.0, 17.327], [1.974, 4.077, 18.603], [2.019, 5.892, 20.14], [7.947, 5.975, 21.494], [7.935, 3.957, 22.864], [1.978, 3.876, 24.117], [1.987, 6.004, 25.555], [7.831, 5.984, 26.971], [4.161, 0.015, 17.22], [5.994, 0.023, 18.713], [5.997, 1.995, 20.071], [4.146, 1.982, 21.51], [4.038, 0.004, 22.815], [5.995, 7.98, 24.212], [5.997, 2.011, 25.53], [4.024, 1.994, 26.863], [4.037, 3.994, 17.317], [6.012, 3.978, 18.743], [5.976, 5.997, 20.053], [4.04, 5.995, 21.464], [4.057, 3.984, 22.841], [6.018, 4.001, 24.238], [6.001, 5.978, 25.525], [4.15, 6.006, 26.939], [7.828, 0.01, 28.196], [2.001, 7.909, 29.524], [1.985, 2.091, 31.134], [7.83, 2.003, 32.506], [7.945, 4.0, 28.293], [1.974, 4.077, 29.569], [2.019, 5.892, 31.106], [7.947, 5.975, 32.459], [4.161, 0.015, 28.186], [5.994, 0.023, 29.679], [5.997, 1.995, 31.037], [4.146, 1.982, 32.476], [4.037, 3.994, 28.283], [6.012, 3.978, 29.709], [5.976, 5.997, 31.019], [4.04, 5.995, 32.429]]}, "superlattice_after_relaxing": {"cell_A": [[7.99, 0.0, 0.0], [0.0, 7.99, 0.0], [0.0, 0.0, 33.09]], "symbols": ["Ge", "Ge", "Ge", "Ge", "Si", "Ge", "Ge", "Ge", "Ge", "Ge", "Ge", "Ge", "Si", "Si", "Ge", "Ge", "Ge", "Ge", "Ge", "Si", "Ge", "Ge", "Ge", "Ge", "Ge", "Ge", "Si", "Ge", "Si", "Ge", "Si", "Si", "Ge", "Ge", "Ge", "Ge", "Ge", "Ge", "Ge", "Ge", "Ge", "Ge", "Ge", "Si", "Ge", "Ge", "Si", "Ge", "Si", "Sn", "Sn", "Si", "Si", "Si", "Si", "Si", "Si", "Si", "Ge", "Ge", "Si", "Si", "Sn", "Si", "Si", "Si", "Si", "Si", "Si", "Si", "Si", "Si", "Ge", "Si", "Si", "Si", "Ge", "Si", "Si", "Si", "Si", "Sn", "Sn", "Si", "Si", "Si", "Ge", "Ge", "Si", "Si", "Si", "Si", "Ge", "Si", "Si", "Si"], "positions_A": [[7.954, 7.992, 0.714], [2.011, 7.997, 2.066], [2.026, 2.001, 3.502], [7.995, 1.998, 4.922], [7.989, 7.978, 6.256], [1.975, 7.986, 7.605], [1.991, 2.029, 8.965], [7.998, 2.009, 10.389], [7.928, 3.98, 0.73], [2.003, 3.984, 2.055], [1.993, 5.986, 3.459], [7.982, 5.99, 4.896], [0.021, 4.006, 6.273], [2.002, 4.0, 7.581], [2.024, 5.963, 8.984], [7.973, 5.985, 10.363], [4.033, 7.959, 0.666], [5.98, 7.943, 2.161], [5.964, 1.997, 3.539], [3.989, 2.026, 4.901], [3.994, 0.019, 6.228], [6.012, 7.961, 7.629], [5.996, 2.004, 8.996], [3.985, 2.0, 10.377], [4.063, 4.014, 0.706], [5.991, 4.038, 2.191], [5.994, 5.991, 3.55], [4.0, 5.963, 4.872], [3.969, 3.977, 6.246], [5.983, 4.024, 7.605], [5.967, 5.987, 9.013], [4.01, 5.993, 10.353], [7.994, 7.99, 11.777], [2.001, 7.988, 13.189], [2.027, 1.996, 14.622], [7.957, 2.028, 15.995], [8.0, 4.0, 11.79], [2.011, 4.006, 13.201], [1.993, 6.003, 14.614], [7.903, 5.974, 15.941], [3.991, 7.959, 11.753], [5.988, 7.975, 13.18], [5.964, 2.029, 14.559], [4.03, 1.998, 15.974], [3.986, 4.03, 11.745], [5.981, 4.018, 13.144], [5.993, 5.971, 14.503], [4.077, 6.003, 15.922], [7.838, -0.016, 17.268], [2.003, 7.908, 18.592], [1.984, 2.092, 20.199], [7.821, 2.003, 21.55], [7.949, 0.031, 22.849], [1.999, 0.121, 24.084], [1.994, 1.986, 25.54], [7.962, 2.009, 26.88], [7.957, 4.027, 17.384], [1.978, 4.085, 18.649], [2.025, 5.898, 20.176], [7.946, 5.977, 21.514], [7.933, 3.956, 22.872], [1.977, 3.873, 24.118], [1.987, 6.004, 25.55], [7.831, 5.985, 26.965], [4.153, 0.015, 17.249], [5.992, -0.001, 18.727], [5.998, 1.993, 20.067], [4.154, 1.981, 21.518], [4.041, 0.008, 22.827], [5.996, 7.981, 24.217], [5.999, 2.01, 25.525], [4.024, 1.992, 26.845], [4.026, 3.993, 17.357], [6.01, 4.002, 18.766], [5.971, 5.999, 20.087], [4.041, 5.997, 21.492], [4.061, 3.981, 22.852], [6.02, 4.001, 24.243], [6.002, 5.979, 25.523], [4.151, 6.004, 26.93], [7.828, 0.014, 28.187], [2.007, 7.912, 29.503], [1.991, 2.096, 31.114], [7.843, 2.001, 32.484], [7.945, 3.992, 28.27], [1.974, 4.068, 29.535], [2.023, 5.881, 31.061], [7.938, 5.974, 32.382], [4.162, 0.018, 28.165], [5.988, 0.032, 29.66], [5.993, 1.997, 31.037], [4.137, 2.011, 32.477], [4.039, 3.986, 28.262], [6.015, 3.965, 29.682], [5.972, 5.992, 30.96], [4.05, 5.964, 32.366]]}, "run_times": ["r²SCAN+rVV10 relaxation of a strained layer in VASP, 2 runs (32 atoms): 1,414 to 1,734 s each on 16 vCPUs (AMD EPYC).", "r²SCAN and HSE06 levels of a strained layer in VASP, 2 runs (32 atoms): 900 to 2,785 s each on 16 vCPUs (AMD EPYC).", "r²SCAN levels of a strained layer, without and with spin–orbit coupling, in VASP, 2 runs (32 atoms): 271 to 670 s each on 16 vCPUs (AMD EPYC).", "r²SCAN relaxation of the superlattice in VASP (96 atoms): 673 s on 60 vCPUs (Intel Xeon)."]}